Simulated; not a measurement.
{"formula": "Ag6(PF6)F6", "space_group": "R-3", "property": "orbital make-up of the electronic states", "method": {"name": "r²SCAN, with Löwdin's projections of the states", "program": "our DFT code", "known_error": "In our tests on 61 crystals, our DFT code and VASP agreed within 0.05 eV on a centre and 1 point on a share nine times in ten, but another choice of orbitals often changes a share by 10 to 60% of itself, and typically moves a centre by 0.1 eV, or by 0.3 for an early metal's d and 0.7 for a metal's p."}, "notes": ["Our DFT code projects the states on free atoms' orbitals, made orthogonal by Löwdin's method, and our own script averages over energy, so counts and shares are approximate.", "A shell's centre is the mean energy of the middle 80% of its filled states, over all its element's atoms, and its marks are the means around their 10% and 90% points. Its count includes its share of the bonds, so a formally empty shell has one too.", "What a shell has below the lowest energy that is counted, as in the 2s bands of N, O and F, is left out, so its count can be short.", "Energies are from the Fermi level, and states are counted down to −12 eV. A shell may have gaps between its marks, so its centre is a mean and needn't be a level. Weight in a distant band can pull a mark far out, and the centre too.", "Densities of states are of both spins, and are converged to about 5%, except beside narrow peaks and in dips. Those at the Fermi level are averaged over about 0.1 eV, so beside a steep edge they take in its tail.", "The rest of the states lies in shells that aren't named, such as most elements' outer s, or in no orbital, as between the atoms. Most metals' empty p shells aren't projected on, so their neighbours' counts and shares take in part of that weight.", "The remaining notes are on the crystal's structure and ground state.", "Without a U, r²SCAN can turn an insulating oxide or halide with moments into a metal.", "r²SCAN can give a metal moments that are too large, or that the real one lacks, and can choose the wrong order."], "caution": "The crystal's structure or ground state is in some doubt; see the notes after the results.", "structure": {"cell": {"a": 10.162, "c": 9.774}, "sites": [["Ag", "18f", 0.0343, 0.2412, 0.6434], ["P", "3a", 0, 0, 0], ["F", "18f", 0.0174, 0.2319, 0.3926], ["F", "18f", 0.0571, 0.1492, 0.9045]], "relaxed_in": "r²SCAN", "starting_structure": "a calculated one from the Open Quantum Materials Database"}, "values": {"filled_shells": {"Ag 4d": {"electrons_per_atom": 9.8, "centre_eV": -1.5, "lower_mark_eV": -3.4, "upper_mark_eV": -0.6}, "P 3p": {"electrons_per_atom": 0.8, "centre_eV": -9.01, "lower_mark_eV": -9.1, "upper_mark_eV": -8.4}, "F 2p": {"electrons_per_atom": 5.6, "centre_eV": -4.89, "lower_mark_eV": -7.8, "upper_mark_eV": -2.6}}, "states_at_the_fermi_level_per_eV_per_atom": 0.37, "mean_states_per_eV_per_atom_in_ranges_from_the_fermi_level": {"−1.5 to 0 eV": 1.15, "−0.3 to 0 eV": 0.58, "0 to 0.3 eV": 0.18, "0 to 1.5 eV": 0.036}, "shares_at_the_fermi_level_percent": {"Ag 4d": 68, "F 2p": 26, "the rest": 6}, "states_at_the_fermi_level_per_eV_per_atom_of_its_element": {"Ag 4d": 0.81, "P 3p": 0.003, "F 2p": 0.15}}, "ground_state": {"method": "r²SCAN", "program": "our DFT code", "energy_above_hull_meV_per_atom": 36, "magnetic_order": "ferromagnetic", "kind_of_order_is_decided_in_this_method": false}, "notes_on_the_results": {"notes": ["Within 1.5 eV of the Fermi level the density of states, per eV and atom and averaged over about 0.1 eV, is highest (3.49) at the lower end of that range. Unaveraged, it is under 0.002, as in a gap or a very light band, from about +0.23 to +1.68 eV.", "The remaining notes are on the crystal's structure and ground state.", "The magnetic order is undecided, since a rougher run with opposed spins, which are slight within the atomic spheres, ended near or below parallel spins and wasn't followed up.", "The ground state's Fermi level lies about 0.2 eV below a gap of about 1.5 eV, with 1 hole between them for every 19 atoms."]}, "run_times": {"this_property": ["Our DFT code, r²SCAN single point with density of states (19 atoms, 6×6×6 k-mesh, 10×10×10 k-mesh for the density of states, spin-polarised): 63 s on 16 vCPUs (AMD EPYC)."]}}